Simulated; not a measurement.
{"formula": "Pd4AgAu3", "space_group": "P2/m", "property": "orbital make-up of the electronic states", "method": {"name": "r²SCAN, with Löwdin's projections of the states", "program": "our DFT code", "known_error": "In our tests on 61 crystals, our DFT code and VASP agreed within 0.05 eV on a centre and 1 point on a share nine times in ten, but another choice of orbitals often changes a share by 10 to 60% of itself, and typically moves a centre by 0.1 eV, or by 0.3 for an early metal's d and 0.7 for a metal's p."}, "notes": ["Our DFT code projects the states on free atoms' orbitals, made orthogonal by Löwdin's method, and our own script averages over energy, so counts and shares are approximate.", "A shell's centre is the mean energy of the middle 80% of its filled states, over all its element's atoms, and its marks are the means around their 10% and 90% points. Its count includes its share of the bonds, so a formally empty shell has one too.", "Energies are from the Fermi level, and states are counted down to −12 eV. A shell may have gaps between its marks, so its centre is a mean and needn't be a level. Weight in a distant band can pull a mark far out, and the centre too.", "Densities of states are of both spins, and are converged to about 5%, except beside narrow peaks and in dips. Those at the Fermi level are averaged over about 0.1 eV, so beside a steep edge they take in its tail.", "The rest of the states lies in shells that aren't named, such as most elements' outer s, or in no orbital, as between the atoms. Most metals' empty p shells aren't projected on, so their neighbours' counts and shares take in part of that weight.", "These states are calculated without spin–orbit coupling, which would split Au 5d."], "structure": {"cell": {"a": 5.671, "b": 2.838, "c": 8.499, "beta": 109.24}, "sites": [["Pd", "2m", 0.2567, 0, 0.498], ["Pd", "2n", 0.3789, 0.5, 0.253], ["Ag", "1a", 0, 0, 0], ["Au", "1d", 0.5, 0, 0], ["Au", "2n", 0.1188, 0.5, 0.7408]], "relaxed_in": "r²SCAN", "starting_structure": "a calculated one from the Alexandria database"}, "values": {"filled_shells": {"Pd 4d": {"electrons_per_atom": 9.4, "centre_eV": -2.1, "lower_mark_eV": -4.5, "upper_mark_eV": -0.4}, "Ag 4d": {"electrons_per_atom": 9.9, "centre_eV": -4.3, "lower_mark_eV": -5.8, "upper_mark_eV": -2.4}, "Au 5d": {"electrons_per_atom": 9.7, "centre_eV": -4.03, "lower_mark_eV": -5.8, "upper_mark_eV": -1.6}}, "states_at_the_fermi_level_per_eV_per_atom": 0.53, "mean_states_per_eV_per_atom_in_ranges_from_the_fermi_level": {"−1.5 to 0 eV": 1.48, "−0.3 to 0 eV": 1.07, "0 to 0.3 eV": 0.38, "0 to 1.5 eV": 0.3}, "shares_at_the_fermi_level_percent": {"Pd 4d": 73, "Au 5d": 8, "Ag 4d": 1, "the rest": 18}, "states_at_the_fermi_level_per_eV_per_atom_of_its_element": {"Pd 4d": 0.78, "Ag 4d": 0.048, "Au 5d": 0.11}}, "ground_state": {"method": "r²SCAN", "program": "our DFT code", "energy_above_hull_meV_per_atom": 28, "magnetic_order": "none"}, "notes_on_the_results": {"notes": ["Within 1.5 eV of the Fermi level the density of states, per eV and atom and averaged over about 0.1 eV, is highest (1.94) at −0.50 eV. Within 1.5 eV of the Fermi level it is lowest (0.25) at +1.45 eV."]}, "run_times": {"this_property": ["Our DFT code, r²SCAN single point with density of states (8 atoms, 420 k-points, 2,208-point k-mesh for the density of states): 27 s on 16 vCPUs (AMD EPYC)."]}}